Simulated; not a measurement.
{"formula": "NiIrSn2", "space_group": "Pmma", "property": "Mössbauer parameters", "of": {"nucleus": "119Sn"}, "method": {"name": "r²SCAN", "program": "dft", "known_error": "In our tests its isomer shifts missed 27 measured ones by 0.12 mm/s on average, and its splittings were typically a quarter off, and too large for tin(II)."}, "notes": ["The parameters are for atoms at rest. Velocities are for the γ ray of 23.87 keV. The splitting has the sign of eQVzz, for the excited level's tabulated quadrupole moment Q of −132 mb (Stone, IAEA, INDC(NDS)-0833, 2021). A site's number counts its element's sites in the structure's order.", "The isomer shift is against CaSnO₃ or SnO₂, from the density at the nucleus by a straight line that is fitted to the measured shifts of 27 sites. How well it ranks similar crystals hasn't been tested.", "Spin–orbit coupling is left out, which can move the gradients at and beside Ir and Sn. In our tests it moved some heavy elements' by next to nothing, and Bi's in Bi₂Se₃ by over half.", "Where the asymmetry is near 1, the signs and Vzz's axis say little."], "caution": "The crystal's structure or ground state is in some doubt; see the notes after the results.", "structure": {"cell": {"a": 5.462, "b": 3.942, "c": 6.836}, "sites": [["Ni", "2a", 0, 0, 0], ["Ir", "2d", 0, 0.5, 0.5], ["Sn", "2e", 0.25, 0, 0.3226], ["Sn", "2f", 0.25, 0.5, 0.8414]], "relaxed_in": "r²SCAN", "starting_structure": "a guess, made by putting other elements into a known structure and scaling its cell"}, "values": {"sites": {"Sn1": {"isomer_shift_mm_per_s": 1.68, "quadrupole_splitting_mm_per_s": -0.5, "Vzz_1e21_V_per_m2": 5.86, "asymmetry": 0.48, "Vzz_axis": "along a"}, "Sn2": {"isomer_shift_mm_per_s": 1.78, "quadrupole_splitting_mm_per_s": 0.51, "Vzz_1e21_V_per_m2": 5.34, "asymmetry": 0.98}}, "mean_isomer_shift_mm_per_s": 1.73}, "ground_state": {"method": "r²SCAN", "program": "dft", "energy_above_hull_meV_per_atom": 64, "magnetic_order": "none"}, "notes_on_the_results": {"notes": ["At Sn2 the asymmetry is so near 1 that the quadrupole splitting and Vzz have no sign.", "By Löwdin's projections, Sn1's valence shell holds 1.46 s and 2.62 p electrons, of which the p orbital along the axis of Vzz holds 0.84 electrons, and the two across it 0.89 each on average; Sn2's valence shell holds 1.51 s and 2.69 p electrons, of which the p orbital along the axis of Vzz holds 0.91 electrons, and the two across it 0.89 each on average. These counts move charge from anions to cations, so they compare only between sites with like neighbours, and to about 0.03 electron. In our tests an imbalance of under 0.2 electron followed the gradient poorly. In a few test crystals an s electron was worth about +3.6 mm/s of shift, and a p electron −0.4.", "The remaining notes are on the crystal's structure and ground state.", "The crystal's relaxation began in space group Pmc2_1 with 8 atoms in the primitive cell, and ended within 0.03 Å of the higher symmetry of space group Pmma.", "The crystal lies 64 meV per atom above another structure of this formula, one built by analogy with a form of NiIrGe₂, in space group Pnnm."]}, "run_times": {"this_property": ["r²SCAN single point with electric field gradients, 2 runs (8 atoms): 36 s (2,640 k-points) and 40 s (1,280 k-points) on 16 vCPUs.", "r²SCAN single point (8 atoms, 600 k-points): 95 s on 4 vCPUs (Intel Xeon).", "Together these used 27 vCPU-minutes."]}}